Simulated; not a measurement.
{"formula": "LiYPb2", "space_group": "P4/mmm", "property": "orbital make-up of the electronic states", "method": {"name": "r²SCAN, with Löwdin's projections of the states", "program": "our DFT code", "known_error": "In our tests on 61 crystals, our DFT code and VASP agreed within 0.05 eV on a centre and 1 point on a share nine times in ten, but another choice of orbitals often changes a share by 10 to 60% of itself, and typically moves a centre by 0.1 eV, or by 0.3 for an early metal's d and 0.7 for a metal's p."}, "notes": ["Our DFT code projects the states on free atoms' orbitals, made orthogonal by Löwdin's method, and our own script averages over energy, so counts and shares are approximate.", "A shell's centre is the mean energy of the middle 80% of its filled states, over all its element's atoms, and its marks are the means around their 10% and 90% points. Its count includes its share of the bonds, so a formally empty shell has one too.", "Energies are from the Fermi level, and states are counted down to −17 eV. A shell may have gaps between its marks, so its centre is a mean and needn't be a level. Weight in a distant band can pull a mark far out, and the centre too.", "Densities of states are of both spins, and are converged to about 5%, except beside narrow peaks and in dips. Those at the Fermi level are averaged over about 0.1 eV, so beside a steep edge they take in its tail.", "The rest of the states lies in shells that aren't named, such as most elements' outer s, or in no orbital, as between the atoms. Most metals' empty p shells aren't projected on, so their neighbours' counts and shares take in part of that weight.", "The d shell of Y is wide enough to take in part of the neighbours' states, so its weight in the filled states and at the Fermi level can be too high.", "These states are calculated without spin–orbit coupling, which would split Pb 6p."], "values": {"filled_shells": {"Y 4d": {"electrons_per_atom": 2.1, "centre_eV": -2.26, "lower_mark_eV": -7.6, "upper_mark_eV": -0.5}, "Pb 6s": {"electrons_per_atom": 1.6, "centre_eV": -8.82, "lower_mark_eV": -10.3, "upper_mark_eV": -5.1}, "Pb 6p": {"electrons_per_atom": 2.8, "centre_eV": -2.36, "lower_mark_eV": -5.4, "upper_mark_eV": -0.8}}, "states_at_the_fermi_level_per_eV_per_atom": 0.39, "mean_states_per_eV_per_atom_in_ranges_from_the_fermi_level": {"−1.5 to 0 eV": 0.41, "−0.3 to 0 eV": 0.33, "0 to 0.3 eV": 0.4, "0 to 1.5 eV": 0.5}, "shares_at_the_fermi_level_percent": {"Pb 6p": 45, "Y 4d": 40, "Pb 6s": 6, "the rest": 9}, "states_at_the_fermi_level_per_eV_per_atom_of_its_element": {"Y 4d": 0.62, "Pb 6s": 0.046, "Pb 6p": 0.35}}, "structure": {"cell": {"a": 4.809, "c": 4.408}, "sites": [["Li", "1a", 0, 0, 0], ["Y", "1c", 0.5, 0.5, 0], ["Pb", "2e", 0, 0.5, 0.5]], "relaxed_in": "r²SCAN", "starting_structure": "a calculated one from the Alexandria database"}, "ground_state": {"method": "r²SCAN", "program": "our DFT code", "energy_above_hull_meV_per_atom": 9, "magnetic_order": "none"}, "notes_on_the_results": {"notes": ["Within 1.5 eV of the Fermi level the density of states, per eV and atom and averaged over about 0.1 eV, is highest (0.62) at the upper end of that range. Within 1.5 eV of the Fermi level it is lowest (0.28) at −0.35 eV.", "The remaining notes are on the crystal's structure and ground state.", "Spin–orbit coupling takes the ground state's density of states at the Fermi level from 0.39 to 0.31 per eV per atom."]}, "run_times": {"this_property": ["Our DFT code, r²SCAN single point with density of states (4 atoms, 8×8×8 k-mesh, 2,940-point k-mesh for the density of states): 33 s on 4 vCPUs (Intel Xeon)."]}}